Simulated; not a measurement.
{"formula": "Bi3Sb2", "space_group": "Cm", "property": "Mössbauer parameters", "of": {"nucleus": "121Sb"}, "method": {"name": "r²SCAN+rVV10", "program": "dft", "known_error": "These runs use's own PAW data, which differ from the ground state's."}, "notes": ["The parameters are for atoms at rest. Velocities are for the γ ray of 37.13 keV. The coupling is eQVzz, for the ground level's tabulated quadrupole moment Q of −543 mb (Stone, IAEA, INDC(NDS)-0833, 2021). A site's number counts its element's sites in the structure's order.", "Spin–orbit coupling is left out, which can move the gradients at and beside Bi and Sb. In our tests it moved some heavy elements' by next to nothing, and Bi's in Bi₂Se₃ by over half."], "caution": "The crystal's structure or ground state is in some doubt; see the notes after the results.", "values": {"sites": {"Sb1": {"isomer_shift_mm_per_s": -2.02, "quadrupole_coupling_mm_per_s": 2.52, "Vzz_1e21_V_per_m2": -5.74, "asymmetry": 0.08, "Vzz_axis": "at 59° to its shortest bond (to Bi)"}, "Sb2": {"isomer_shift_mm_per_s": -2.12, "quadrupole_coupling_mm_per_s": 2.6, "Vzz_1e21_V_per_m2": -5.94, "asymmetry": 0.12, "Vzz_axis": "at 59° to its shortest bond (to Bi)"}, "Sb3": {"isomer_shift_mm_per_s": -2.12, "quadrupole_coupling_mm_per_s": 2.48, "Vzz_1e21_V_per_m2": -5.65, "asymmetry": 0.08, "Vzz_axis": "at 59° to its shortest bond (to Bi)"}, "Sb4": {"isomer_shift_mm_per_s": -2.02, "quadrupole_coupling_mm_per_s": 2.56, "Vzz_1e21_V_per_m2": -5.83, "asymmetry": 0.09, "Vzz_axis": "at 59° to its shortest bond (to Bi)"}}, "mean_isomer_shift_mm_per_s": -2.07}, "structure": {"cell": {"a": 8.265, "b": 4.449, "c": 18.411, "beta": 95.87}, "sites": [["Bi", "2a", 0, 0, 0], ["Bi", "2a", 0.0591, 0, 0.2953], ["Bi", "2a", 0.2017, 0, 0.6035], ["Bi", "2a", 0.4008, 0, 0.1979], ["Bi", "2a", 0.6004, 0, 0.8018], ["Bi", "2a", 0.8042, 0, 0.4056], ["Sb", "2a", 0.2524, 0, 0.8945], ["Sb", "2a", 0.4552, 0, 0.4982], ["Sb", "2a", 0.6528, 0, 0.0927], ["Sb", "2a", 0.8531, 0, 0.6963]], "relaxed_in": "r²SCAN+rVV10", "starting_structure": "a guess, made by putting other elements into another crystal's structure, and relaxing or resizing it with learned potentials"}, "ground_state": {"method": "r²SCAN+rVV10", "program": "dft", "energy_above_hull_meV_per_atom": null, "magnetic_order": "none"}, "notes_on_the_results": {"notes": ["By Löwdin's projections in the DFT code, Sb1's valence shell holds 1.78 s and 3.33 p electrons, of which the p orbital along the axis of Vzz holds 1.17 electrons, and the two across it 1.08 each on average; Sb2's valence shell holds 1.78 s and 3.31 p electrons, of which the p orbital along the axis of Vzz holds 1.16 electrons, and the two across it 1.07 each on average; Sb4's valence shell holds 1.78 s and 3.33 p electrons, of which the p orbital along the axis of Vzz holds 1.17 electrons, and the two across it 1.08 each on average. These counts move charge from anions to cations, so they compare only between sites with like neighbours, and to about 0.03 electron. In our tests an imbalance of under 0.2 electron followed the gradient poorly. In a few test crystals an s electron was worth about −19 mm/s of shift, and a p electron +1.", "The isomer shift is against InSb, from the density at the nucleus by a straight line that is fitted to the measured shifts of 16 sites. How well it ranks similar crystals hasn't been tested.", "The remaining notes are on the crystal's structure and ground state.", "The ground state's bands, in r²SCAN+rVV10, touch or overlap only slightly, and that functional can close a real gap.", "We don't give the energy above the hull, which is in doubt."]}, "run_times": {"this_property": ["r²SCAN+rVV10 single point with electric field gradients (10 atoms, 1,296 k-points): 1.8 min on 16 vCPUs (Intel Xeon).", "r²SCAN+rVV10 single point with electric field gradients on a coarser k-mesh as a check (10 atoms, 588 k-points): 3.0 min on 4 vCPUs (Intel Xeon).", "r²SCAN+rVV10 single point (10 atoms, 288 k-points): 39 s on 16 vCPUs (AMD EPYC).", "Together these used 51 vCPU-minutes."]}}